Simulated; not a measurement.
{"formula": "Na2Tl2OBr2", "space_group": "I4/mmm", "property": "one free layer's structure and bands, and the energy to peel it off the crystal", "method": {"name": "r²SCAN+rVV10, with HSE06 for the gap that is marked so", "program": "dft", "known_error": "In our tests its exfoliation energies lay within the wide scatter of measurements for three crystals and 35% under the one measurement for a fourth, the gaps of 11 monolayers were on average a fifth narrower than tunnelling spectra give on a substrate (which itself narrows them), and the ionisation energies of three dichalcogenides were within 0.15 eV of the usual values on a substrate, so that with the narrow gaps their affinities came out 0.4 to 0.6 eV too large, while wide-gap BN's ionisation energy was 1.5 eV too small. Those tests were all without HSE06."}, "notes": ["The layer's other figures leave out spin–orbit coupling.", "The layer was relaxed with about 14 Å of vacuum between its images, keeping its symmetry, and wasn't tested for distortions or unstable vibrations. Its cell is converged to about 0.3% by its stress, with any steps made between relaxations in fixed cells.", "The space group and the ground state are the bulk crystal's, as are the sizes of the errors in the later notes, though their warnings about the method hold for the layer too.", "The remaining notes are on the crystal's structure and ground state.", "The gap in r²SCAN+rVV10 is typically 20 to 30% too narrow, by our tests.", "With spin–orbit coupling a gap in r²SCAN+rVV10 is usually too narrow, so it needn't be nearer the real one than the gap without."], "caution": "Some of these results are doubtful; see the notes after them.", "values": {"exfoliation_energy_meV_per_Å2": 11.3, "exfoliation_energy_meV_per_atom": 36, "exfoliation_energy_from_a_better_stacking_meV_per_Å2": 19.3, "layer_band_gap_eV": 2.98, "layer_gap_is_direct": null, "layer_least_direct_gap_eV": 2.99, "layer_least_direct_gap_at": "X", "layer_band_gap_hse06_eV": 3.38, "layer_band_gap_with_spin_orbit_eV": 2.75, "layer_ionisation_energy_eV": 5.63, "layer_electron_affinity_eV": 2.65, "layer_magnetic_order": "none", "layer_thickness_between_outermost_nuclei_Å": 4.81, "layer_strain_when_freed_percent": 0.2, "layer_spacing_in_the_crystal_Å": 8.25, "shortest_contact_between_layers_Å": 3.89}, "structure": {"free_layer": {"layer_group_in_its_standard_setting": "p4/mmm", "cell": {"a": 4.704, "b": 4.704, "gamma": 90.0}, "columns": ["element", "x", "y", "height_Å"], "atoms": [["Na", 0.0, 0.5, 0.0], ["Na", 0.5, 0.0, 0.0], ["Tl", 0.5, 0.5, -2.405], ["Tl", 0.5, 0.5, 2.405], ["O", 0.5, 0.5, 0.0], ["Br", 0.0, 0.0, -1.946], ["Br", 0.0, 0.0, 1.946]], "relaxed_in": "r²SCAN+rVV10"}, "bulk_crystal": {"cell": {"a": 4.696, "c": 16.503}, "sites": [["Na", "4c", 0, 0.5, 0], ["Tl", "4e", 0, 0, 0.1466], ["O", "2a", 0, 0, 0], ["Br", "4e", 0, 0, 0.3823]], "relaxed_in": "r²SCAN+rVV10", "starting_structure": "a calculated one, made by putting other elements into a structure from the Materials Project or the Crystallography Open Database and relaxing it with the learned potential PET-OMat"}}, "ground_state": {"method": "r²SCAN+rVV10", "program": "dft", "energy_above_hull_meV_per_atom": 85, "magnetic_order": "none"}, "notes_on_the_results": {"notes": ["By an estimate from runs of rigid layers, the crystal would gain 7.9 meV/Å² by sliding its layers to another stacking.", "The layer's gap comes out indirect, with its valence top at Γ and its conduction bottom at X, but by under 0.1 eV, too little for the method to settle.", "In HSE06, by the DFT code, at the same positions and without spin–orbit coupling, the layer's gap is 3.38 eV, direct or nearly so. The crystal's gap in HSE06 is 3.15 eV.", "In the DFT code's r²SCAN+rVV10, the layer's gap is 2.75 eV with spin–orbit coupling and 2.98 eV without.", "The shortest contact between the crystal's layers is Tl–Br, which may be partly a chemical bond, unlike those in the van der Waals crystals of our tests."]}, "run_times": {"this_property": ["r²SCAN+rVV10 single point, 23 runs (7 atoms): from 6 s (25 k-points, cell with vacuum) to 18 s (100 k-points) on 4 vCPUs (Intel Xeon), summing to 4.6 min.", "r²SCAN+rVV10 relaxation in a fixed cell, 3 runs (7 atoms, 25 k-points, cell with vacuum): from 8 s (2 steps) to 14 s (4 steps) on 4 vCPUs (Intel Xeon), summing to 33 s.", "r²SCAN+rVV10 single point with band energies, 4 runs (7 atoms, 25 k-points, cell with vacuum): from 6 s (bands at 65 k-points) to 18 s (bands at 59 k-points) on 16 vCPUs (Intel Xeon), summing to 42 s.", "HSE06 single point with band energies, 2 runs (7 atoms): 13 s (75 k-points, bands at 3 k-points) and 23 s (36 k-points, bands at 4 k-points) on 16 vCPUs (Intel Xeon).", "r²SCAN+rVV10+SOC single point with band energies, 2 runs (7 atoms, 18 k-points): 9 s (bands at 11 k-points) and 14 s (with a search for the band edges over many further k-points) on 16 vCPUs (Intel Xeon).", "Together these used 47 vCPU-minutes."]}}